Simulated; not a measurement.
{"formula": "YIrGa4Al", "space_group": "P4/mmm", "property": "electric field gradients and quadrupole couplings", "method": {"name": "r²SCAN", "program": "dft", "known_error": "In our tests on 74 crystals, 83 quadrupole couplings of various elements lay typically 10% from the measured ones, and within 25% four times in five, though small ones can be far off."}, "notes": ["Spin–orbit coupling is left out, which can move the gradients at and beside Ir. In our tests it moved some heavy elements' by next to nothing, and Bi's in Bi₂Se₃ by over half."], "caution": "Some of these results are doubtful; see the notes after them.", "values": {"sites": null}, "structure": {"cell": {"a": 4.323, "c": 6.777}, "sites": [["Y", "1a", 0, 0, 0], ["Ir", "1b", 0, 0, 0.5], ["Ga", "4i", 0, 0.5, 0.3026], ["Al", "1c", 0.5, 0.5, 0]], "relaxed_in": "r²SCAN", "starting_structure": "a calculated one from the Open Quantum Materials Database"}, "ground_state": {"method": "r²SCAN", "program": "dft", "energy_above_hull_meV_per_atom": 92, "magnetic_order": "none"}, "notes_on_the_results": {"notes": ["The gradients are for atoms at rest. Vzz is the tensor's principal value of largest size, in 10²¹ V/m², and η its asymmetry. C_Q is the size of eQVzz/h, for ¹⁹¹Ir, which has spin 3/2 and Q = +816 mb (Stone, IAEA, INDC(NDS)-0833, 2021). None is given as a value, since a gradient at Ir didn't settle.", "The gradient at Ir didn't settle, since its Vzz of about +3.16 changes by 0.83 on a coarser mesh of k-points.", "Vzz at other sites: Y −1.83, Ga +14.0, Al +1.02.", "At another element's site that isn't called unsure, a coarser mesh of k-points may change the gradient by up to a quarter, or by 0.04 × 10²¹ V/m² where it is small."]}, "run_times": {"this_property": ["r²SCAN single point with electric field gradients (7 atoms, 3,072 k-points, 800 eV cutoff): 30 s on 16 vCPUs (AMD EPYC).", "r²SCAN single point with electric field gradients (7 atoms, 1,452 k-points, 800 eV cutoff): 51 s on 4 vCPUs (AMD EPYC).", "Together these used 11 vCPU-minutes."]}}